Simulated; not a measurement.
{"formula": "Ag3OsBr8", "space_group": "C222", "property": "altermagnetism and spin splitting", "method": {"name": "r²SCAN+rVV10", "program": "dft", "known_error": "Its classing of a given order agreed with a second analysis for all 137 antiferromagnets in our tests, so it is as sure as the calculated order and structure."}, "notes": ["These values belong to the calculated collinear order, which may well not be the real one, and another order would have others.", "In the calculated order, spins are opposed in half of the Os–Os pairs at 6.62 Å and in all at 7.48 Å. The real crystal's pattern can be another.", "The values leave out spin–orbit coupling.", "The remaining notes are on the crystal's structure and ground state.", "Without a U, r²SCAN+rVV10 can turn an insulating oxide or halide with moments into a metal.", "The magnetic orders were compared without spin–orbit coupling, which is strong on Os, and can change which is lowest.", "r²SCAN+rVV10 can give a metal moments that are too large, or that the real one lacks, and can choose the wrong order."], "structure": {"cell": {"a": 7.483, "b": 10.929, "c": 8.133}, "sites": [["Ag", "2a", 0, 0, 0], ["Ag", "4k", 0.25, 0.25, 0.7629], ["Os", "2d", 0, 0, 0.5], ["Br", "4g", 0, 0.2423, 0], ["Br", "4h", 0, 0.2283, 0.5], ["Br", "8l", 0.2366, -0.0045, 0.7128]], "relaxed_in": "r²SCAN+rVV10", "starting_structure": "a calculated one from the Alexandria database"}, "values": {"is_altermagnet": false, "largest_spin_moment_within_a_sphere_μB": 1.23}, "ground_state": {"method": "r²SCAN+rVV10", "program": "dft", "energy_above_hull_meV_per_atom": 22, "magnetic_order": "antiferromagnetic"}, "notes_on_the_results": {"notes": ["It isn't an altermagnet, since a translation takes one spin's atoms to the other's, which makes the two spins' bands the same at every k-point. None of the orders that were searched is one."]}}